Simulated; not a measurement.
{"formula": "LiFeAs2O7", "space_group": "C2", "property": "orbital make-up of the electronic states", "method": {"name": "r²SCAN+U (U = 2.5 eV on Fe), with Löwdin's projections of the states", "program": "our DFT code", "known_error": "In our tests on eleven compounds of Cr to Ni, VASP's U, which acts on other orbitals than our DFT code's, gave the d states 1 to 9 points more of the valence edge, in one made the lowest empty state another band's, and moved the d states' centre up by up to 0.4 eV and the anion's p down by up to 0.6 in the five where those were compared, while another choice of orbitals often changes a share by 10 to 60% of itself."}, "notes": ["Our DFT code projects the states on free atoms' orbitals, made orthogonal by Löwdin's method, and our own script averages over energy, so counts and shares are approximate.", "A shell's centre is the mean energy of the middle 80% of its filled states, over all its element's atoms, and its marks are the means around their 10% and 90% points. Its count includes its share of the bonds, so a formally empty shell has one too.", "What a shell has below the lowest energy that is counted, as in the 2s bands of N, O and F, is left out, so its count can be short.", "Energies are from the valence-band top, and states are counted down to −12 eV, or −17 for As 4s. A shell may have gaps between its marks, so its centre is a mean and needn't be a level. Weight in a distant band can pull a mark far out, and the centre too.", "The U lowers the filled states of the shell that it acts on and raises the empty ones, so these figures depend on its size.", "The shares of the highest filled and the lowest empty state are means over any states that are degenerate with them. Those within 0.3 eV can differ, since a flatter band nearby can outweigh that state.", "The rest of the states lies in shells that aren't named, such as most elements' outer s, or in no orbital, as between the atoms. Most metals' empty p shells aren't projected on, so their neighbours' counts and shares take in part of that weight.", "The remaining notes are on the crystal's structure and ground state.", "In our tests on oxides, the gap in r²SCAN with a U missed measured ones by 0.5 eV on average, and was about as often too wide as too narrow.", "r²SCAN+U can choose the wrong magnetic order, or give one to a crystal that really has none."], "structure": {"cell": {"a": 6.698, "b": 8.316, "c": 4.759, "beta": 104.14}, "sites": [["Li", "2a", 0, 0, 0], ["Fe", "2a", 0, 0.6231, 0], ["As", "4c", 0.2164, 0.2864, 0.4078], ["O", "2b", 0, 0.2065, 0.5], ["O", "4c", 0.1073, 0.8063, 0.2759], ["O", "4c", 0.169, 0.4666, 0.2564], ["O", "4c", 0.251, 0.6429, 0.8251]], "relaxed_in": "r²SCAN+U (U = 2.5 eV on Fe)", "starting_structure": "a calculated one from the Materials Project"}, "values": {"filled_shells": {"Fe 3d": {"electrons_per_atom": 5.6, "centre_eV": -5.33, "lower_mark_eV": -7.0, "upper_mark_eV": -1.4}, "As 4s": {"electrons_per_atom": 0.5, "centre_eV": -8.73, "lower_mark_eV": -9.9, "upper_mark_eV": -5.4}, "As 4p": {"electrons_per_atom": 1.2, "centre_eV": -4.79, "lower_mark_eV": -7.2, "upper_mark_eV": -2.3}, "O 2p": {"electrons_per_atom": 5.0, "centre_eV": -2.38, "lower_mark_eV": -6.3, "upper_mark_eV": -0.4}}, "shares_within_0.3_eV_of_the_valence_band_top_percent": {"O 2p": 88, "Fe 3d": 8, "As 4p": 1, "the rest": 2}, "shares_within_0.3_eV_of_the_conduction_band_bottom_percent": {"Fe 3d": 89, "O 2p": 8, "As 4p": 1, "As 4s": 1, "the rest": 1}, "shares_of_the_highest_filled_state_percent": {"O 2p": 88, "Fe 3d": 9, "the rest": 2}, "shares_of_the_lowest_empty_state_percent": {"Fe 3d": 89, "O 2p": 6, "As 4s": 2, "As 4p": 1, "the rest": 2}}, "ground_state": {"method": "r²SCAN+U", "program": "our DFT code", "energy_above_hull_meV_per_atom": 0, "magnetic_order": "antiferromagnetic"}, "run_times": {"this_property": ["Our DFT code, r²SCAN+U single point with density of states (22 atoms, 75 k-points, 726-point k-mesh for the density of states, spin-polarised): 62 s on 16 vCPUs (AMD EPYC)."]}}